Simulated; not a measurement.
{"material": "monolayer PtS₂ on Ti(10-10)", "family": "contacts to monolayer semiconductors", "design": {"channel": "PtS2", "contact": "Ti", "face": "(10-10)"}, "method": "r²SCAN+rVV10 with PAW at 420 eV and 0.1 eV of Gaussian smearing relaxes one sheet on a slab at least 6.5 Å thick, from a structure that the learned potential PET-MAD has chosen and relaxed. A metal's values are the mean of two thicknesses. The free sheet's band edges are HSE06's, with spin–orbit shifts from r²SCAN in VASP.", "check_against_measurements": {"summary": "Against published spectra of 18 monolayers on clean conductors (such as those of Bruix et al.), hole barriers were 0.20 eV off (root mean square, and 0.64 at worst), and the change from one channel to another 0.13 eV off, while three monolayer transistors' electron barriers (Xing et al. and Liu et al.) were 0.16 to 0.63 eV under the calculated ones. The change from one contact to another is much less sure: in those spectra it was 0.23 eV off, no better than predicting no change (0.20), and in devices, mostly of thicker flakes that were calculated as one sheet, it was 0.34 eV off against 0.42, a gain that rests on one laboratory's series, with only 5 of 14 large calculated changes measured at half their size or more. One more measured contact gave no result, as its relaxation didn't settle. A later comparison, with one spectrum each of MoSSe, WSSe, PtTe₂, phosphorene, arsenene and PbI₂ (such as that of Sakano et al.), was worse: their hole barriers were 0.38 eV off (0.73 for phosphorene), and a change of channel 0.41 eV, against 0.73 for predicting none. Beyond those, only the dichalcogenides of Mo and W, PtSe₂, InSe and GaSe were compared. The other properties, the metallic compounds and most of the other contacts weren't.", "properties": {"electron barrier": {"bar": "missed, with an error of 0.23 eV in a change of contact in spectra, against 0.20 for predicting no change, though it met the bar in devices and, over all the spectra, for a change of channel", "least_change_taken_as_resolved": "0.45 eV"}, "hole barrier": {"bar": "missed, with an error of 0.23 eV in a change of contact in spectra, against 0.20 for predicting no change, though it met the bar in devices and, over all the spectra, for a change of channel", "least_change_taken_as_resolved": "0.45 eV"}}, "failed": {"a barrier's change between two contacts, against spectra": "an error in a change of 0.23 eV, against a bar of 0.40 and 0.20 for predicting no change, though it beat that against devices"}}, "no_result": "The atoms were still rearranging after 58 steps of relaxation.", "run_times": ["starting structure from the learned potential PET-MAD, 2 runs (94 to 110 atoms): 140 to 155 s each on 16 vCPUs (AMD EPYC).", "r²SCAN+rVV10 relaxation in our DFT code, 2 runs (94 atoms): 2,918 to 4,642 s each on 16 vCPUs (AMD EPYC, Intel Xeon).", "r²SCAN+rVV10 relaxation in our DFT code, 3 runs (110 atoms): 1,281 to 1,928 s each on 60 vCPUs (AMD EPYC)."]}